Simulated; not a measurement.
{"material": "Zn₀.₀₆₂₅Mg₀.₉₃₇₅S/Ge on GaAs(110)", "family": "junctions between semiconductors of different families", "design": {"substrate": "GaAs", "face": "110", "first": "Zn0.0625Mg0.9375S", "second": "Ge"}, "junction": "Zn₀.₀₆₂₅Mg₀.₉₃₇₅S/Ge on GaAs(110)", "substrate": "GaAs", "face": "110", "method": "VASP. Each layer is strained to the substrate's lattice and relaxed in r²SCAN+rVV10. Its band edges are HSE06's, plus the shift that spin–orbit coupling gives the valence edge in r²SCAN. A superlattice of the two, relaxed in r²SCAN, lines them up. An alloy's conduction edge is the centre of its lowest unfolded valley. Its valence edge comes from the centre of its cell's three top levels, split again by the standard three-band formula, with its parents' calculated splitting under this strain and the cell's own strength of spin–orbit coupling.", "check_against_measurements": {"summary": "Against 14 measured junctions between families, the barrier for holes missed by 0.38 eV on average and by up to 0.75. Ten have germanium or its tin alloy as one side, six of them from one laboratory, and all ten steps came out too large in size. Only two join a III–V to a II–VI, and both came out about 0.2 eV too small. The other two, with silicon and copper chloride, came out 0.6 eV too small, and silicon-rich layers were left out of these rules after that was seen. Ten were measured on (001), where the offset depends on the interface's make-up, and all were calculated on (110). Barriers for electrons missed by 0.34 on average, their changes were no better than predicting none, and the gaps weren't scored.", "properties": {"barrier for holes": {"bar": "missed, with values 0.38 eV off on average against a bar of 0.34, though its error in a change is 0.17 where predicting no change has 0.49", "least_change_taken_as_resolved": "0.65 eV"}}, "failed": {"barrier for electrons": "an error in a change of 0.34 eV, against a bar of 0.17 and 0.33 for predicting no change"}}, "limits": "The atoms are at rest and the interfaces abrupt. Each layer is taken as coherent and uniform, whether or not it could be grown so. This method's gaps are mostly too small, by up to about 0.3 eV in cubic III–V compounds, 0.5 in cubic II–VI ones and 0.9 in ZnO, so it can close a narrow gap that is really open. Real interfaces between families mix and dope each other, which is left out. Against the centre of the top levels in cells of 256 atoms, in r²SCAN without spin–orbit coupling, an alloy's valence edge was mostly within 0.04 eV, but up to 0.12 too low in alloys of very unlike anions, whose highest, partly localised level lay up to 0.18 above it. The small cell also mixes the valleys, so the conduction edge can lie 0.3 eV above the cell's lowest level, and is then uncertain by about 0.1.", "definition": "A barrier is the step in energy that a carrier meets in passing from the first layer into the second, as the mean of the superlattice's two interfaces. For electrons it is the second layer's conduction edge less the first's, and for holes the first layer's valence edge less the second's.", "barriers_eV": {"HSE06": {"electrons": -0.474, "holes": -3.107}, "HSE06 with spin–orbit coupling": {"electrons": -0.474, "holes": -3.188}}, "alignment_as_calculated": "of type I, with both carriers in the second layer, though its smaller barrier is near enough to zero for the method's error to change the type", "first_layer": {"material": "Zn0.0625Mg0.9375S", "cell": "one special quasirandom structure of 32 atoms", "unstrained_a_by_Vegards_law_A": 5.63, "mean_strain_in_plane_percent": 0.37, "strain_along_growth_axis_percent": -0.3, "mean_tensile_stress_in_plane_GPa": 0.3, "mean_bond_lengths_A": {"Mg–S": 2.447, "Zn–S": 2.364}, "band_gap_eV": {"HSE06": 4.387, "HSE06 with spin–orbit coupling": 4.372}, "HSE06_valleys_above_conduction_edge_eV": {"Γ": [0.0], "X": [0.39, 0.39, 0.39], "Δ": [0.59, 0.59, 0.59], "L": [1.67, 1.67, 1.7, 1.7]}, "splitting_of_top_two_valence_bands_from_its_parents_under_this_strain_eV": 0.026, "small_cells_own_highest_level_above_the_valence_edge_eV": 0.004, "structure_before_relaxing": {"cell_A": [[7.992, 0.0, 0.0], [0.0, 11.302, 0.0], [0.0, 0.0, 7.944]], "symbols": ["Zn", "S", "Mg", "S", "Mg", "S", "Mg", "S", "Mg", "S", "Mg", "S", "Mg", "S", "Mg", "S", "Mg", "S", "Mg", "S", "Mg", "S", "Mg", "S", "Mg", "S", "Mg", "S", "Mg", "S", "Mg", "S"], "positions_A": [[0.0, 0.0, 0.993], [0.0, 1.413, 2.979], [1.998, 2.826, 2.979], [1.998, 4.238, 0.993], [0.0, 0.0, 4.965], [0.0, 1.413, 6.951], [1.998, 2.826, 6.951], [1.998, 4.238, 4.965], [0.0, 5.651, 0.993], [0.0, 7.064, 2.979], [1.998, 8.476, 2.979], [1.998, 9.889, 0.993], [0.0, 5.651, 4.965], [0.0, 7.064, 6.951], [1.998, 8.476, 6.951], [1.998, 9.889, 4.965], [3.996, 0.0, 0.993], [3.996, 1.413, 2.979], [5.994, 2.826, 2.979], [5.994, 4.238, 0.993], [3.996, 0.0, 4.965], [3.996, 1.413, 6.951], [5.994, 2.826, 6.951], [5.994, 4.238, 4.965], [3.996, 5.651, 0.993], [3.996, 7.064, 2.979], [5.994, 8.476, 2.979], [5.994, 9.889, 0.993], [3.996, 5.651, 4.965], [3.996, 7.064, 6.951], [5.994, 8.476, 6.951], [5.994, 9.889, 4.965]]}, "structure_after_relaxing": {"cell_A": [[7.992, 0.0, 0.0], [0.0, 11.302, 0.0], [0.0, 0.0, 7.938]], "symbols": ["Zn", "S", "Mg", "S", "Mg", "S", "Mg", "S", "Mg", "S", "Mg", "S", "Mg", "S", "Mg", "S", "Mg", "S", "Mg", "S", "Mg", "S", "Mg", "S", "Mg", "S", "Mg", "S", "Mg", "S", "Mg", "S"], "positions_A": [[0.0, 0.005, 0.992], [-0.0, 1.366, 2.922], [1.996, 2.798, 2.952], [2.003, 4.247, 0.992], [0.0, -0.014, 4.961], [0.0, 1.367, 7.0], [1.996, 2.8, 6.969], [1.993, 4.212, 4.96], [-0.0, 5.644, 0.992], [0.0, 7.071, 2.975], [1.99, 8.498, 2.955], [1.942, 9.956, 0.992], [0.0, 5.638, 4.961], [-0.0, 7.071, 6.948], [1.99, 8.498, 6.967], [1.999, 9.89, 4.961], [3.996, 0.004, 0.993], [3.996, 1.408, 2.979], [5.996, 2.798, 2.952], [5.989, 4.247, 0.992], [3.996, -0.015, 4.962], [3.996, 1.409, 6.944], [5.996, 2.8, 6.969], [5.999, 4.212, 4.96], [3.996, 5.662, 0.993], [3.996, 7.089, 2.974], [6.002, 8.498, 2.955], [6.049, 9.956, 0.993], [3.996, 5.636, 4.961], [3.996, 7.089, 6.949], [6.001, 8.498, 6.968], [5.993, 9.89, 4.962]]}}, "second_layer": {"material": "Ge", "cell": "four atoms", "unstrained_a_by_Vegards_law_A": 5.65, "mean_strain_in_plane_percent": 0.02, "strain_along_growth_axis_percent": 0.04, "mean_tensile_stress_in_plane_GPa": -0.0, "mean_bond_lengths_A": {"Ge–Ge": 2.447}, "band_gap_eV": {"HSE06": 0.806, "HSE06 with spin–orbit coupling": 0.711}, "HSE06_valleys_above_conduction_edge_eV": {"L": [0.0, 0.0, -0.0, -0.0], "Γ": [0.08], "Δ": [0.24, 0.24, 0.24], "X": [0.44, 0.44, 0.44]}, "r2SCAN_splitting_of_top_two_valence_bands_eV": 0.002, "structure_before_relaxing": {"cell_A": [[3.996, 0.0, 0.0], [0.0, 5.651, 0.0], [0.0, 0.0, 3.995]], "symbols": ["Ge", "Ge", "Ge", "Ge"], "positions_A": [[0.0, 0.0, 0.999], [0.0, 1.413, 2.996], [1.998, 2.826, 2.996], [1.998, 4.238, 0.999]]}, "structure_after_relaxing": {"cell_A": [[3.996, 0.0, 0.0], [0.0, 5.651, 0.0], [0.0, 0.0, 3.997]], "symbols": ["Ge", "Ge", "Ge", "Ge"], "positions_A": [[0.0, 0.0, 0.999], [-0.0, 1.413, 2.998], [1.998, 2.826, 2.998], [1.998, 4.238, 0.999]]}}, "superlattice_before_relaxing": {"cell_A": [[7.992, 0.0, 0.0], [0.0, 11.302, 0.0], [0.0, 0.0, 31.863]], "symbols": ["Zn", "S", "Mg", "S", "Mg", "S", "Mg", "S", "Mg", "S", "Mg", "S", "Mg", "S", "Mg", "S", "Mg", "S", "Mg", "S", "Mg", "S", "Mg", "S", "Mg", "S", "Mg", "S", "Mg", "S", "Mg", "S", "Zn", "S", "Mg", "S", "Mg", "S", "Mg", "S", "Mg", "S", "Mg", "S", "Mg", "S", "Mg", "S", "Mg", "S", "Mg", "S", "Mg", "S", "Mg", "S", "Mg", "S", "Mg", "S", "Mg", "S", "Mg", "S", "Ge", "Ge", "Ge", "Ge", "Ge", "Ge", "Ge", "Ge", "Ge", "Ge", "Ge", "Ge", "Ge", "Ge", "Ge", "Ge", "Ge", "Ge", "Ge", "Ge", "Ge", "Ge", "Ge", "Ge", "Ge", "Ge", "Ge", "Ge", "Ge", "Ge", "Ge", "Ge", "Ge", "Ge", "Ge", "Ge", "Ge", "Ge", "Ge", "Ge", "Ge", "Ge", "Ge", "Ge", "Ge", "Ge", "Ge", "Ge", "Ge", "Ge", "Ge", "Ge", "Ge", "Ge", "Ge", "Ge", "Ge", "Ge", "Ge", "Ge", "Ge", "Ge", "Ge", "Ge"], "positions_A": [[0.0, 0.005, 0.992], [7.992, 1.366, 2.922], [1.996, 2.798, 2.952], [2.003, 4.247, 0.992], [-0.0, 11.288, 4.961], [0.0, 1.367, 7.0], [1.996, 2.8, 6.969], [1.993, 4.212, 4.96], [7.992, 5.644, 0.992], [0.0, 7.071, 2.975], [1.99, 8.498, 2.955], [1.942, 9.956, 0.992], [0.0, 5.638, 4.961], [7.992, 7.071, 6.948], [1.99, 8.498, 6.967], [1.999, 9.89, 4.961], [3.996, 0.004, 0.993], [3.996, 1.408, 2.979], [5.996, 2.798, 2.952], [5.989, 4.247, 0.992], [3.996, 11.287, 4.962], [3.996, 1.409, 6.944], [5.996, 2.8, 6.969], [5.999, 4.212, 4.96], [3.996, 5.662, 0.993], [3.996, 7.089, 2.974], [6.002, 8.498, 2.955], [6.049, 9.956, 0.993], [3.996, 5.636, 4.961], [3.996, 7.089, 6.949], [6.001, 8.498, 6.968], [5.993, 9.89, 4.962], [0.0, 0.005, 8.93], [7.992, 1.366, 10.86], [1.996, 2.798, 10.89], [2.003, 4.247, 8.93], [-0.0, 11.288, 12.899], [0.0, 1.367, 14.938], [1.996, 2.8, 14.906], [1.993, 4.212, 12.898], [7.992, 5.644, 8.93], [0.0, 7.071, 10.912], [1.99, 8.498, 10.893], [1.942, 9.956, 8.93], [0.0, 5.638, 12.899], [7.992, 7.071, 14.885], [1.99, 8.498, 14.905], [1.999, 9.89, 12.899], [3.996, 0.004, 8.93], [3.996, 1.408, 10.917], [5.996, 2.798, 10.89], [5.989, 4.247, 8.93], [3.996, 11.287, 12.9], [3.996, 1.409, 14.882], [5.996, 2.8, 14.907], [5.999, 4.212, 12.898], [3.996, 5.662, 8.931], [3.996, 7.089, 10.912], [6.002, 8.498, 10.893], [6.049, 9.956, 8.93], [3.996, 5.636, 12.899], [3.996, 7.089, 14.887], [6.001, 8.498, 14.906], [5.993, 9.89, 12.899], [0.0, 0.0, 16.875], [0.0, 1.413, 18.873], [1.998, 2.826, 18.873], [1.998, 4.238, 16.875], [0.0, 0.0, 20.872], [0.0, 1.413, 22.87], [1.998, 2.826, 22.87], [1.998, 4.238, 20.872], [0.0, 0.0, 24.869], [0.0, 1.413, 26.867], [1.998, 2.826, 26.867], [1.998, 4.238, 24.869], [0.0, 0.0, 28.865], [0.0, 1.413, 30.864], [1.998, 2.826, 30.864], [1.998, 4.238, 28.865], [0.0, 5.651, 16.875], [0.0, 7.064, 18.873], [1.998, 8.477, 18.873], [1.998, 9.889, 16.875], [0.0, 5.651, 20.872], [0.0, 7.064, 22.87], [1.998, 8.477, 22.87], [1.998, 9.889, 20.872], [0.0, 5.651, 24.869], [0.0, 7.064, 26.867], [1.998, 8.477, 26.867], [1.998, 9.889, 24.869], [0.0, 5.651, 28.865], [0.0, 7.064, 30.864], [1.998, 8.477, 30.864], [1.998, 9.889, 28.865], [3.996, 0.0, 16.875], [3.996, 1.413, 18.873], [5.994, 2.826, 18.873], [5.994, 4.238, 16.875], [3.996, 0.0, 20.872], [3.996, 1.413, 22.87], [5.994, 2.826, 22.87], [5.994, 4.238, 20.872], [3.996, 0.0, 24.869], [3.996, 1.413, 26.867], [5.994, 2.826, 26.867], [5.994, 4.238, 24.869], [3.996, 0.0, 28.865], [3.996, 1.413, 30.864], [5.994, 2.826, 30.864], [5.994, 4.238, 28.865], [3.996, 5.651, 16.875], [3.996, 7.064, 18.873], [5.994, 8.477, 18.873], [5.994, 9.889, 16.875], [3.996, 5.651, 20.872], [3.996, 7.064, 22.87], [5.994, 8.477, 22.87], [5.994, 9.889, 20.872], [3.996, 5.651, 24.869], [3.996, 7.064, 26.867], [5.994, 8.477, 26.867], [5.994, 9.889, 24.869], [3.996, 5.651, 28.865], [3.996, 7.064, 30.864], [5.994, 8.477, 30.864], [5.994, 9.889, 28.865]]}, "superlattice_after_relaxing": {"cell_A": [[7.992, 0.0, 0.0], [0.0, 11.302, 0.0], [0.0, 0.0, 31.863]], "symbols": ["Zn", "S", "Mg", "S", "Mg", "S", "Mg", "S", "Mg", "S", "Mg", "S", "Mg", "S", "Mg", "S", "Mg", "S", "Mg", "S", "Mg", "S", "Mg", "S", "Mg", "S", "Mg", "S", "Mg", "S", "Mg", "S", "Zn", "S", "Mg", "S", "Mg", "S", "Mg", "S", "Mg", "S", "Mg", "S", "Mg", "S", "Mg", "S", "Mg", "S", "Mg", "S", "Mg", "S", "Mg", "S", "Mg", "S", "Mg", "S", "Mg", "S", "Mg", "S", "Ge", "Ge", "Ge", "Ge", "Ge", "Ge", "Ge", "Ge", "Ge", "Ge", "Ge", "Ge", "Ge", "Ge", "Ge", "Ge", "Ge", "Ge", "Ge", "Ge", "Ge", "Ge", "Ge", "Ge", "Ge", "Ge", "Ge", "Ge", "Ge", "Ge", "Ge", "Ge", "Ge", "Ge", "Ge", "Ge", "Ge", "Ge", "Ge", "Ge", "Ge", "Ge", "Ge", "Ge", "Ge", "Ge", "Ge", "Ge", "Ge", "Ge", "Ge", "Ge", "Ge", "Ge", "Ge", "Ge", "Ge", "Ge", "Ge", "Ge", "Ge", "Ge", "Ge", "Ge"], "positions_A": [[-0.0, -0.054, 0.936], [7.992, 1.138, 3.001], [1.988, 2.538, 2.968], [1.999, 4.051, 1.01], [0.0, 11.036, 4.99], [0.0, 1.125, 7.002], [1.989, 2.555, 6.932], [1.997, 3.983, 4.946], [7.992, 5.484, 1.041], [-0.0, 6.836, 3.058], [1.978, 8.247, 2.941], [1.918, 9.779, 0.985], [0.0, 5.389, 5.006], [7.992, 6.823, 6.971], [1.984, 8.243, 6.93], [1.998, 9.647, 4.94], [3.996, -0.184, 1.042], [3.996, 1.175, 3.058], [6.004, 2.538, 2.968], [5.992, 4.051, 1.01], [3.996, 11.039, 5.008], [3.996, 1.17, 6.97], [6.002, 2.555, 6.932], [5.995, 3.983, 4.946], [3.996, 5.492, 1.056], [3.996, 6.871, 3.059], [6.014, 8.247, 2.941], [6.073, 9.779, 0.985], [3.996, 5.404, 5.005], [3.996, 6.849, 6.976], [6.008, 8.243, 6.93], [5.993, 9.647, 4.94], [0.0, -0.251, 8.916], [7.992, 1.113, 10.842], [1.989, 2.54, 10.84], [1.999, 3.997, 8.894], [0.0, 11.033, 12.869], [0.0, 1.219, 14.857], [1.996, 2.655, 14.832], [1.995, 3.99, 12.794], [7.992, 5.396, 8.943], [0.0, 6.82, 10.924], [1.983, 8.238, 10.85], [1.943, 9.699, 8.894], [0.0, 5.379, 12.898], [7.992, 6.866, 14.877], [2.0, 8.297, 14.838], [1.999, 9.654, 12.818], [3.996, -0.251, 8.942], [3.996, 1.159, 10.929], [6.003, 2.54, 10.84], [5.993, 3.997, 8.894], [3.996, 11.035, 12.911], [3.996, 1.225, 14.883], [5.996, 2.655, 14.832], [5.997, 3.99, 12.794], [3.996, 5.403, 8.938], [3.996, 6.845, 10.908], [6.009, 8.238, 10.85], [6.049, 9.699, 8.894], [3.996, 5.382, 12.876], [3.996, 6.86, 14.867], [5.992, 8.297, 14.838], [5.993, 9.654, 12.818], [-0.0, 0.092, 16.991], [-0.0, 1.695, 18.861], [1.998, 3.107, 18.899], [1.997, 4.349, 16.801], [-0.0, 0.259, 20.859], [-0.0, 1.676, 22.862], [1.997, 3.09, 22.9], [1.998, 4.498, 20.903], [-0.0, 0.265, 24.865], [-0.0, 1.682, 26.86], [2.0, 3.091, 26.898], [1.997, 4.506, 24.895], [-0.0, 0.267, 28.848], [-0.0, 1.504, 30.948], [2.001, 2.91, 30.768], [1.993, 4.518, 28.9], [-0.0, 5.744, 17.002], [-0.0, 7.348, 18.866], [1.997, 8.76, 18.899], [1.999, 9.999, 16.8], [-0.0, 5.911, 20.859], [-0.0, 7.331, 22.857], [1.998, 8.743, 22.899], [1.998, 10.15, 20.903], [-0.0, 5.917, 24.854], [-0.0, 7.322, 26.852], [2.001, 8.729, 26.894], [1.999, 10.153, 24.898], [-0.0, 5.938, 28.862], [-0.0, 7.191, 30.951], [1.987, 8.6, 30.768], [2.003, 10.17, 28.881], [3.996, 0.093, 17.002], [3.996, 1.696, 18.866], [5.994, 3.107, 18.899], [5.995, 4.349, 16.801], [3.996, 0.26, 20.859], [3.996, 1.679, 22.857], [5.994, 3.09, 22.9], [5.994, 4.498, 20.903], [3.996, 0.266, 24.855], [3.996, 1.677, 26.848], [5.991, 3.091, 26.898], [5.994, 4.506, 24.895], [3.996, 0.285, 28.848], [3.996, 1.514, 30.952], [5.991, 2.91, 30.768], [5.999, 4.518, 28.9], [3.996, 5.742, 16.997], [3.996, 7.347, 18.864], [5.994, 8.76, 18.899], [5.992, 9.999, 16.8], [3.996, 5.911, 20.86], [3.996, 7.331, 22.861], [5.994, 8.743, 22.899], [5.993, 10.15, 20.903], [3.996, 5.916, 24.86], [3.996, 7.31, 26.867], [5.99, 8.729, 26.894], [5.992, 10.153, 24.898], [3.996, 5.936, 28.891], [3.996, 7.214, 30.978], [6.005, 8.6, 30.768], [5.989, 10.17, 28.881]]}, "run_times": ["r²SCAN+rVV10 relaxation of a strained layer in VASP, 2 runs (4 to 32 atoms): 121 to 1,405 s each on 16 vCPUs (AMD EPYC).", "r²SCAN and HSE06 levels of a strained layer in VASP, 2 runs (4 to 32 atoms): 413 to 800 s each on 16 vCPUs (AMD EPYC).", "r²SCAN levels of a strained layer, without and with spin–orbit coupling, in VASP, 2 runs (4 to 32 atoms): 45 to 373 s each on 16 vCPUs (AMD EPYC).", "r²SCAN relaxation of the superlattice in VASP (128 atoms): 4,712 s on 60 vCPUs (AMD EPYC)."]}